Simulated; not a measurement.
{"formula": "MgHfN2", "space_group": "R-3m", "property": "Seebeck coefficient against doping and temperature", "of": {"carriers": "electrons"}, "method": {"name": "Boltzmann equation at a constant relaxation time, on r²SCAN's bands with spin–orbit coupling", "program": "The DFT code and BoltzTraP2 26.3.1", "known_error": "In our only tests with gaps over 1 eV in r²SCAN, on three oxides and TiCoSb, whose gaps reach 2.2 eV, it fell short of all 14 measured coefficients, typically by a third."}, "notes": ["BoltzTraP2 interpolated the bands from 328 k-points that symmetry leaves distinct, and misses further points near the edges by about 2 meV.", "Each mass is that of one parabolic band with as many electrons and the same conductivity or Seebeck coefficient.", "The values without an axis are for grains of all orientations side by side.", "While one sign of carrier conducts, the coefficient depends on how the relaxation time changes with energy, and not on its length. The second set of values has scattering in proportion to the density of states, which in doped crystals missed measurements by more, nearly always falling short, and sometimes had the wrong sign.", "The highest power factor is sought among the dopings of 10¹⁷ to 10²¹ per cm³ that give the coefficient the carriers' own sign, and leave the Fermi level within 0.5 eV of the gap.", "Doping only moves the Fermi level in the static crystal's bands, which is crude at 10²¹ per cm³. Phonon drag and polarons are left out, and whether the crystal can be so doped or so heated isn't calculated.", "The remaining notes are on the crystal's structure and ground state.", "The gap in r²SCAN is typically 20 to 30% too narrow, by our tests."], "structure": {"cell": {"a": 3.182, "c": 15.351}, "sites": [["Mg", "3a", 0, 0, 0], ["Hf", "3b", 0, 0, 0.5], ["N", "6c", 0, 0, 0.2456]], "relaxed_in": "r²SCAN", "starting_structure": "a calculated one from the Alexandria database"}, "values": {"net_doping_per_cm3": [1e+18, 1e+19, 1e+20, 1e+21], "seebeck_coefficient_microvolt_per_K": {"300 K": [-491, -295, -122, -31], "600 K": [-582, -384, -196, -61], "900 K": [-636, -438, -245, -89]}, "seebeck_coefficient_with_scattering_by_density_of_states_microvolt_per_K": {"300 K": [-440, -247, -87, -16], "600 K": [-531, -335, -151, -33], "900 K": [-584, -386, -196, -52]}, "seebeck_coefficient_by_axis_microvolt_per_K": {"a": {"300 K": [-491, -295, -122, -31], "600 K": [-582, -385, -196, -62], "900 K": [-636, -438, -246, -90]}, "c": {"300 K": [-490, -295, -121, -30], "600 K": [-581, -384, -195, -60], "900 K": [-635, -437, -244, -87]}}, "conductivity_over_relaxation_time_1e18_per_ohm_m_s": {"300 K": [0.076, 0.75, 7.4, 64], "600 K": [0.073, 0.72, 7.1, 63], "900 K": [0.07, 0.7, 6.9, 62]}, "conductivity_over_relaxation_time_by_axis_1e18_per_ohm_m_s": {"a": {"300 K": [0.079, 0.79, 7.7, 67], "600 K": [0.076, 0.76, 7.5, 67], "900 K": [0.073, 0.73, 7.2, 65]}, "c": {"300 K": [0.069, 0.68, 6.7, 57], "600 K": [0.066, 0.66, 6.4, 56], "900 K": [0.063, 0.63, 6.2, 55]}}, "undoped_seebeck_coefficient_microvolt_per_K": {"900 K": -447}, "undoped_seebeck_coefficient_with_scattering_by_density_of_states_microvolt_per_K": {"900 K": -732}, "undoped_seebeck_coefficient_by_axis_microvolt_per_K": {"a": {"900 K": -476}, "c": {"900 K": -382}}, "undoped_conductivity_over_relaxation_time_1e18_per_ohm_m_s": {"900 K": 0.00092}, "undoped_conductivity_over_relaxation_time_by_axis_1e18_per_ohm_m_s": {"a": {"900 K": 0.00094}, "c": {"900 K": 0.00086}}, "undoped_carriers_of_each_sign_per_cm3": {"900 K": 9600000000000000.0}, "fermi_level_above_the_conduction_band_bottom_eV": {"300 K": [-0.08, -0.02, 0.07, 0.34], "600 K": [-0.22, -0.1, 0.04, 0.33], "900 K": [-0.38, -0.2, -0.01, 0.32]}, "conductivity_mass_in_electron_masses": {"300 K": [0.37, 0.37, 0.38, 0.44], "600 K": [0.39, 0.39, 0.4, 0.45], "900 K": [0.4, 0.4, 0.41, 0.46]}, "seebeck_mass_in_electron_masses": {"300 K": [0.98, 0.98, 0.99, 1.0], "600 K": [0.99, 0.99, 1.0, 1.0], "900 K": [1.0, 1.0, 1.0, 1.0]}, "highest_power_factor_over_relaxation_time_1e10_W_per_m_K2_s": {"300 K": 11, "600 K": 30, "900 K": 54}, "doping_at_that_power_factor_per_cm3": {"300 K": 8e+19, "600 K": 2e+20, "900 K": 4e+20}, "seebeck_coefficient_at_that_power_factor_microvolt_per_K": {"300 K": -134, "600 K": -134, "900 K": -138}, "gap_of_these_bands_eV": 1.55}, "ground_state": {"method": "r²SCAN", "program": "dft", "energy_above_hull_meV_per_atom": 13, "magnetic_order": "none"}, "notes_on_the_results": {"notes": ["The bands have a gap of 1.55 eV, against a gap of 1.58 eV without spin–orbit coupling.", "Within 0.3 eV of their bottom, the conduction bands have minima at the zone-boundary point k = (0, 0.5, 1) (3 valleys). Here k is in the reciprocal axes of the conventional cell. Valleys with a barrier of under 15 meV between them count as one.", "The undoped values hang on the gap, and the coefficient above all on the assumption that electrons and holes have the same relaxation time. At 900 K they hold only for a perfect crystal, since a real one's defects can outnumber so few carriers. At 300 and 600 K the gap is too wide for the sums to give them.", "The remaining notes are on the crystal's structure and ground state.", "The crystal lies 13 meV per atom above another structure of this formula, one built by analogy with a form of MgZrN₂, in space group I4_1/amd."]}, "run_times": {"this_property": ["r²SCAN+SOC single point with band energies, 3 runs (4 atoms, 196 k-points): from 11 s (bands at 98 k-points) to 13 s (bands at 129 k-points) on 4 vCPUs (AMD EPYC), summing to 36 s.", "BoltzTraP2, band interpolation and Boltzmann transport (4 atoms, 4 bands, 328 irreducible k-points): 7 s on 4 vCPUs (AMD EPYC).", "BoltzTraP2, band interpolation and search for valleys (4 atoms, 4 bands, 328 irreducible k-points): 5 s on 4 vCPUs (AMD EPYC).", "Together these used 3.2 vCPU-minutes."]}}